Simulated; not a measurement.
{"formula": "Li2ZnSiTe4", "space_group": "I-4", "property": "electric field gradients and quadrupole couplings", "method": {"name": "r²SCAN+rVV10", "program": "dft", "known_error": "In our tests on 74 crystals, 83 quadrupole couplings of various elements lay typically 10% from the measured ones, and within 25% four times in five, though small ones can be far off."}, "notes": ["The gradients are for atoms at rest. Vzz is the tensor's principal value of largest size. A coupling is the size of eQVzz/h, for the isotope's tabulated quadrupole moment Q (Stone, IAEA, INDC(NDS)-0833, 2021). A site's number counts its element's sites in the structure's order.", "Spin–orbit coupling is left out, which can move the gradients at and beside Te. In our tests it moved some heavy elements' by next to nothing, and Bi's in Bi₂Se₃ by over half.", "The remaining notes are on the crystal's structure and ground state.", "The gap in r²SCAN+rVV10 is typically 20 to 30% too narrow, by our tests.", "With spin–orbit coupling a gap in r²SCAN+rVV10 is usually too narrow, so it needn't be nearer the real one than the gap without."], "structure": {"cell": {"a": 6.333, "c": 11.489}, "sites": [["Li", "2a", 0, 0, 0], ["Li", "2c", 0, 0.5, 0.25], ["Zn", "2b", 0, 0, 0.5], ["Si", "2d", 0, 0.5, 0.75], ["Te", "8g", 0.227, 0.2631, 0.6258]], "relaxed_in": "r²SCAN+rVV10", "starting_structure": "a calculated one from the Alexandria database"}, "values": {"sites": {"Li1": {"Vzz_1e21_V_per_m2": 0.027, "asymmetry": 0.0, "isotope": "7Li", "quadrupole_coupling_size_MHz": 0.026, "highest_NQR_line_MHz": 0.013}, "Li2": {"Vzz_1e21_V_per_m2": 0.098, "asymmetry": 0.0, "isotope": "7Li", "quadrupole_coupling_size_MHz": 0.095, "highest_NQR_line_MHz": 0.048}, "Zn": {"Vzz_1e21_V_per_m2": 0.27, "asymmetry": 0.0, "Vzz_axis": "along c", "isotope": "67Zn", "quadrupole_coupling_size_MHz": 0.808, "highest_NQR_line_MHz": 0.242}, "Si": {"Vzz_1e21_V_per_m2": 0.21, "asymmetry": 0.0}, "Te": {"Vzz_1e21_V_per_m2": 46.9, "asymmetry": 0.56}}}, "ground_state": {"method": "r²SCAN+rVV10", "program": "dft", "energy_above_hull_meV_per_atom": 3, "magnetic_order": "none"}, "run_times": {"this_property": ["r²SCAN+rVV10 single point with electric field gradients (8 atoms, 200 k-points): 58 s on 4 vCPUs (Intel Xeon)."]}}